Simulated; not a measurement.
{"step": "CH3* → CH2* + H*", "face": "Al₃Ti(110)", "about": "Part of a network of reactions for the thermal atomic layer deposition of Al3Ti on itself. The slab was cut from the crystal at rev-vdW-DF2's lattice (a = 3.833, c = 8.610 Å), and is 8.1 Å thick, with its lowest 57% of atoms held and Al outermost. In rev-vdW-DF2 it had the lowest surface energy of 23 endings of 9 low-index faces that aren't polar, each in its smallest cell, at chemical potentials midway between those of the film's equilibria with its two neighbouring solids. In rev-vdW-DF2's tests of this slab with Cl, CO and an adatom, a finer k-mesh than the energies' moved an energy of adsorption by up to 0.03 eV (1.9%), a wider cell (where the site was the same) by 0.007 eV (0.5%), and more held layers by 0.07 eV (4.5%), where the percentages are of those energies' mean size.", "method": "Plane-wave PAW DFT in our DFT code. rev-vdW-DF2 made the structures and vibrations, from starts that learned potentials proposed, and r²SCAN+rVV10, optB88-vdW and RPBE are single points on those structures. optB88-vdW is close kin to rev-vdW-DF2, so their agreement shows little, and RPBE has no dispersion, so it binds large fragments too weakly. A star marks what is adsorbed. Each fragment is alone in its cell on a clean face, where a film that grows is crowded and rough. Energies are electronic, with no zero-point energy unless they say so. The slab is Al66Ti18, with its lowest 48 atoms held, in a cell of 1.40 nm² by 25 Å, with a dipole correction. Its k-mesh is 2×2 shifted for structures and 3×3 shifted for energies, which are extrapolated from a Gaussian smearing of 0.2 eV. Each energy had a search for lower electronic states. rev-vdW-DF2's also tested for a magnet, and the other methods have spin only where it found one. Wavenumbers are with the slab held still, so by the reduced mass the stretch of a bond to one of its atoms is too low, by up to about half where that atom is much the lighter. Reactants and products are each at their lowest found, and apart, from runs that aren't among those timed here. Atoms count as bonded within 1.22 times the sum of their covalent radii plus 0.1 Å, and hollows of different stacking aren't told apart.", "search": "The learned potential PET-MAD began 18 scans and 40 guesses with the bonds half made, and refined the lowest, which it also tried at 24 other places. Another learned potential climbed from 32 copies of the lowest tops. DFT tried 3 of the lowest paths, and a lower one may exist. Moves between sites and conformers are taken to be faster than the step. One calculator jumped between all these structures, which is the likely cause of any warning on its trajectory's energy.", "known_errors": ["Against 15 barriers of small molecules on Ru, Rh, Ir and NiAl, derived from measurements (three are those of functionals that match molecular beams, one of them RPBE), the mean absolute error was 0.41 eV (46% of the mean size) in rev-vdW-DF2, 0.50 (55%) in r²SCAN+rVV10, 0.35 (39%) in optB88-vdW and 0.16 (18%) in RPBE. On average rev-vdW-DF2 put the 7 from the gas 0.56 eV (77%) too low, the 5 splittings on the surface 0.29 eV (31%) too low and the 3 recombinations 0.28 eV (22%) too high. In rev-vdW-DF2, 29 differences between them of over 0.2 eV (0.87 on average) were 58% off, and 86% had the right sign. So rev-vdW-DF2 missed our pass mark (0.2 eV and 25%, with differences under 50% off and 85% right in sign). RPBE met it. Trends between faces are barely tested. No measured case had a halogen, a precursor or a large ligand, or was on Mo or a silicide.", "A random 162 steps were searched again on PET-MAD alone, about three times as hard and from another seed. In rev-vdW-DF2 its top was over 0.1 eV lower (about 14% of a typical barrier) in 24, and that much higher in 11. Only 10 of the lower ones were converged saddles that lead to the products, and those were at most 0.5 eV lower.", "As a test of the program alone, VASP made r²SCAN+rVV10 single points on the same structures for 1099 steps of smaller fragments without spin. Its barriers differed from our DFT code's by a mean 0.004 eV (0.6% of their mean size), and by at most 0.03."], "outcome": "The top is a saddle that was converged on DFT's forces, with a negative curvature along its mode. DFT relaxations from its two sides gave the structures before and after it. Those could stop at 0.05 eV/Å, so either may be a shelf and no true minimum.", "top_above_the_reactants_eV": {"rev-vdW-DF2": 0.98, "r²SCAN+rVV10": 0.95, "optB88-vdW": 1.08, "RPBE": 1.29, "range": "0.34 eV, 32% of their mean size (0.13 eV without RPBE)"}, "reaction_energy_eV": {"rev-vdW-DF2": 0.15, "r²SCAN+rVV10": 0.12, "optB88-vdW": 0.17, "RPBE": 0.5, "range": "0.38 eV, 162% of their mean size (0.05 eV without RPBE)", "signs": "agree"}, "rates": {"about": "By transition-state theory, at kT/h over the highest in free energy of the top and the two sides, with no tunnelling, diffusion or count of equivalent paths. Where two fragments meet, a constant is per site, and is to be multiplied by both coverages. The adsorbate's atoms vibrate harmonically on a rigid slab, with imaginary modes and those under 50 cm⁻¹ raised to that, which understates the entropy of what is loosely bound.", "°C": [200, 300, 400], "forward": {"rev-vdW-DF2_zero_point_change_to_the_top_eV": -0.19, "rev-vdW-DF2_prefactor_over_the_top_at_300_°C_per_s": "4.3e+11", "log10_rate_constant_per_s": {"rev-vdW-DF2": [3.3, 4.8, 5.8], "r²SCAN+rVV10": [3.6, 5.0, 6.0], "optB88-vdW": [2.2, 3.9, 5.1], "RPBE": [0.0, 2.0, 3.5], "range": [3.6, 3.0, 2.5], "range_without_RPBE": [1.4, 1.1, 0.9]}}, "backward": {"rev-vdW-DF2_zero_point_change_to_the_top_eV": -0.05, "rev-vdW-DF2_prefactor_over_the_top_at_300_°C_per_s": "1.4e+13", "log10_rate_constant_per_s": {"rev-vdW-DF2": [4.8, 6.3, 7.4], "r²SCAN+rVV10": [4.8, 6.3, 7.4], "optB88-vdW": [3.9, 5.6, 6.8], "RPBE": [5.3, 6.7, 7.7], "range": [1.4, 1.1, 0.9], "range_without_RPBE": [0.9, 0.7, 0.6]}}}, "in_rev-vdW-DF2": {"apart": {"CH3*": "C to 1 Al", "CH2*": "C to 2 Al and 1 Ti", "H*": "H to 2 Al and 1 Ti"}, "along_the_path": {"before": {"eV_against_the_top_on_the_structures_mesh": -0.8, "parting_C1–H4_Å": 1.1, "bonded": "C to 2 Al"}, "top": {"eV_against_the_top_on_the_structures_mesh": 0.0, "parting_C1–H4_Å": 1.68, "bonded": "C to 2 Al and 1 Ti; H to 1 Al and 1 Ti"}, "after": {"eV_against_the_top_on_the_structures_mesh": -0.87, "parting_C1–H4_Å": 2.95, "bonded": "C to 2 Al; H to 2 Al and 1 Ti"}}, "at_the_top": {"bonds_to_the_slab_Å": {"C1–Al(s)": [2.06, 2.1], "C1–Ti(s)": [2.41], "H4–Ti(s)": [1.87], "H4–Al(s)": [1.95]}, "own_bonds_Å": {"C1–H2": 1.12, "C1–H3": 1.1}, "bader_charge_e": -1.71, "bader_charges_e": {"C1": -1.3, "H2": -0.01, "H3": 0.06, "H4": -0.46}, "work_function_eV": {"clean": 4.3, "with_it": 4.1}, "d_band_centre_of_the_bonded_atoms_when_clean_eV": 1.23, "largest_move_of_a_slab_atom_Å": 0.12, "wavenumbers_cm-1": "880i 249 294 314 421 461 639 802 1340 1343 2787 2933", "structure_Å": "C1 0.00 0.00 0.99; H2 0.86 0.11 1.69; H3 -0.78 -0.33 1.69; H4 0.50 -1.55 0.56; Ti(s) 0.01 -1.06 -1.18; Al(s) 1.39 1.19 -0.04; Al(s) -1.40 1.20 0.05; Al(s) 1.35 -3.21 -0.03"}}, "run_times": ["a search for a fragment's poses with the learned potential PET-MAD (88 atoms): 124 s on 16 vCPUs (AMD EPYC).", "a search for a step's saddles with the learned potential PET-MAD (88 atoms): 1,152 s on 16 vCPUs (AMD EPYC).", "rev-vdW-DF2 search for a saddle and its ends in our DFT code, with the learned potential PET-MAD choosing the steps, 2 runs (88 atoms): 244 to 452 s each on 16 vCPUs (AMD EPYC).", "rev-vdW-DF2 relaxation of a slab in our DFT code (84 atoms): 22 s on 16 vCPUs (AMD EPYC).", "rev-vdW-DF2 single point on a slab in our DFT code, with a search for lower electronic states, 3 runs (84 to 88 atoms): 16 to 228 s each on 16 vCPUs (AMD EPYC).", "r²SCAN+rVV10 single point on a slab in our DFT code, with a search for lower electronic states, 2 runs (84 to 88 atoms): 87 to 143 s each on 16 vCPUs (AMD EPYC).", "optB88-vdW single point on a slab in our DFT code, with a search for lower electronic states, 2 runs (84 to 88 atoms): 23 to 61 s each on 16 vCPUs (AMD EPYC).", "RPBE single point on a slab in our DFT code, with a search for lower electronic states, 2 runs (84 to 88 atoms): 21 to 24 s each on 16 vCPUs (AMD EPYC).", "searches for saddles and their ends with a learned potential, and not DFT (88 atoms): 24 s on one shared H100.", "rev-vdW-DF2 force constants of an adsorbate by finite differences in our DFT code (88 atoms): 341 s on 16 vCPUs (AMD EPYC)."]}